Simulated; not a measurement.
{"formula": "GeClF3", "space_group": "P2_1", "property": "refractive index and optical absorption", "method": {"name": "r²SCAN+rVV10 by independent particles, moved to HSE06's gap, without excitons, local fields, phonons or spin–orbit coupling", "program": "dft", "known_error": "In our tests on three crystals of molecules or rare-gas atoms the refractive index was 6 to 9% too high, partly because their relaxed cells are denser than the measured ones."}, "notes": ["The onsets rest on HSE06's gap, which is too narrow in such crystals, and leave out excitons, which lower a real edge and so take back much of that error, or reverse it. In our two tests, that gap lay 0.3 and 0.4 eV above the measured edge of absorption.", "The remaining notes are on the crystal's structure and ground state.", "In a crystal of molecules, the gap in r²SCAN+rVV10 was typically 35 to 45% narrower than by G₀W₀ in our tests."], "structure": {"cell": {"a": 6.138, "b": 4.595, "c": 6.375, "beta": 94.27}, "sites": [["Ge", "2a", 0.231, 0, 0.2772], ["Cl", "2a", 0.0955, 0.6207, 0.7788], ["F", "2a", 0.2443, 0.6291, 0.281], ["F", "2a", 0.3402, 0.1131, 0.5157], ["F", "2a", 0.394, 0.1105, 0.0896]], "relaxed_in": "r²SCAN+rVV10", "starting_structure": "a calculated one from the Alexandria database"}, "values": {"refractive_index_at_long_wavelengths": 1.51, "electronic_permittivity": 2.29, "refractive_index_at_589_nm": 1.53, "refractive_index_at_589_nm_by_polarisation": {"along b": 1.49, "at 6° from c": 1.49, "nearly perpendicular to the bc plane": 1.6}, "birefringence_at_long_wavelengths": 0.1, "birefringence_at_589_nm": 0.107, "abbe_number": 60, "onset_of_direct_absorption_at_1_per_μm_eV": 6.34, "onset_above_band_gap_eV": 0.05, "onset_of_direct_absorption_at_10_per_μm_eV": 7.65, "direct_absorption_at_589_nm_per_μm": 0, "efficiency_of_an_ideal_solar_cell_0.5_μm_thick_by_direct_absorption_percent": 0.0}, "ground_state": {"method": "r²SCAN+rVV10", "program": "dft", "energy_above_hull_meV_per_atom": 26, "magnetic_order": "none"}, "notes_on_the_results": {"notes": ["Every transition is moved up by 1.09 eV, which makes the least direct gap 6.30 eV, as in HSE06. That is also its band gap, to within 0.02 eV.", "The transition across r²SCAN+rVV10's least direct gap, at Γ, is allowed: its Kane energy 2|p|²/m is 1.15 eV, as a mean over polarisations. That is summed over the 2 transitions within about 0.03 eV of the lowest.", "Some polarisation reaches 1 per μm at 6.31 eV, and at 6.65 eV all of them do, a spread of 0.34 eV. The first polarisation lies at 4° from c and the last nearly perpendicular to the bc plane, 89° apart.", "Up to 13 eV, the mean ε₂, smoothed by 0.1 eV, has peaks of 2.6 at 9.1 eV, 3.7 at 10.7 eV, 2.7 at 11.7 eV and 2.5 at 12.5 eV."]}, "run_times": {"this_property": ["HSE06 single point with band energies (10 atoms, 36 k-points, bands at 6 k-points): 21 s on 16 vCPUs (Intel Xeon).", "r²SCAN+rVV10 single point with independent-particle optics (10 atoms, 90 k-points, 79 bands, k·p interpolation between the k-points): 58 s on 4 vCPUs (Intel Xeon).", "r²SCAN+rVV10 single point with independent-particle optics (10 atoms, 90 k-points, 1 k-point for the optics, 22 empty bands): 70 s on 4 vCPUs (Intel Xeon).", "Together these used 14 vCPU-minutes."]}}